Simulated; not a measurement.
{"formula": "C19H16N2O4", "space_group": "P1", "property": "orbital make-up of the electronic states", "method": {"name": "r²SCAN+rVV10, with Löwdin's projections of the states", "program": "our DFT code", "known_error": "In our tests on 61 crystals, our DFT code and VASP agreed within 0.05 eV on a centre and 1 point on a share nine times in ten, but another choice of orbitals often changes a share by 10 to 60% of itself, and typically moves a centre by 0.1 eV, or by 0.3 for an early metal's d and 0.7 for a metal's p."}, "notes": ["Our DFT code projects the states on free atoms' orbitals, made orthogonal by Löwdin's method, and our own script averages over energy, so counts and shares are approximate.", "A shell's centre is the mean energy of the middle 80% of its filled states, over all its element's atoms, and its marks are the means around their 10% and 90% points. Its count includes its share of the bonds, so a formally empty shell has one too.", "Energies are from the valence-band top, and states are counted down to −12 eV. A shell may have gaps between its marks, so its centre is a mean and needn't be a level. Weight in a distant band can pull a mark far out, and the centre too.", "The shares of the highest filled and the lowest empty state are means over any states that are degenerate with them. Those within 0.3 eV can differ, since a flatter band nearby can outweigh that state.", "The rest of the states lies in shells that aren't named, such as most elements' outer s, or in no orbital, as between the atoms."], "caution": "Some of these results are doubtful; see the notes after them.", "values": {"filled_shells": {"C 2p": {"electrons_per_atom": 2.7, "centre_eV": -5.24, "lower_mark_eV": -9.7, "upper_mark_eV": -1.3}, "H 1s": {"electrons_per_atom": 0.6, "centre_eV": -6.44, "lower_mark_eV": -10.5, "upper_mark_eV": -3.5}, "O 2p": {"electrons_per_atom": 4.7, "centre_eV": -4.58, "lower_mark_eV": -9.2, "upper_mark_eV": -1.3}, "N 2p": {"electrons_per_atom": 3.6, "centre_eV": -4.49, "lower_mark_eV": -10.2, "upper_mark_eV": -1.5}}, "shares_within_0.3_eV_of_the_valence_band_top_percent": {"C 2p": 72, "O 2p": 27, "the rest": 1}, "shares_within_0.3_eV_of_the_conduction_band_bottom_percent": {"C 2p": 77, "N 2p": 20, "the rest": 3}, "shares_of_the_highest_filled_state_percent": {"C 2p": 74, "O 2p": 25, "the rest": 1}, "shares_of_the_lowest_empty_state_percent": {"C 2p": 75, "N 2p": 21, "the rest": 3}}, "structure": {"cell": {"a": 3.7, "b": 10.17, "c": 10.824, "alpha": 65.52, "beta": 85.98, "gamma": 89.56}, "sites": [["C", "1a", 0, 0, 0], ["C", "1a", 0.0036, 0.3244, 0.6657], ["C", "1a", 0.0542, 0.2379, 0.7993], ["C", "1a", 0.1753, 0.9342, 0.4216], ["C", "1a", 0.2201, 0.842, 0.5553], ["C", "1a", 0.3044, 0.5649, 0.0788], ["C", "1a", 0.3289, 0.6192, 0.8356], ["C", "1a", 0.3671, 0.4739, 0.2113], ["C", "1a", 0.3765, 0.7071, 0.5844], ["C", "1a", 0.3977, 0.5214, 0.974], ["C", "1a", 0.4223, 0.7731, 0.3427], ["C", "1a", 0.4388, 0.6033, 0.7215], ["C", "1a", 0.48, 0.6745, 0.4733], ["C", "1a", 0.5521, 0.3853, 0.0112], ["C", "1a", 0.6021, 0.3012, 0.1467], ["C", "1a", 0.7446, 0.1199, 0.6392], ["C", "1a", 0.7934, 0.0333, 0.7754], ["C", "1a", 0.8444, 0.2657, 0.5851], ["C", "1a", 0.9486, 0.0916, 0.858], ["H", "1a", 0.0575, 0.0397, 0.3964], ["H", "1a", 0.0881, 0.4371, 0.6192], ["H", "1a", 0.1341, 0.8753, 0.6356], ["H", "1a", 0.1793, 0.2814, 0.8622], ["H", "1a", 0.1907, -0.007, 0.1685], ["H", "1a", 0.1847, 0.6691, 0.0574], ["H", "1a", 0.1803, 0.7145, 0.8274], ["H", "1a", 0.2959, 0.505, 0.2941], ["H", "1a", 0.5024, 0.7519, 0.2544], ["H", "1a", 0.5891, 0.5087, 0.728], ["H", "1a", 0.6046, 0.5727, 0.4881], ["H", "1a", 0.6333, 0.3433, 0.9367], ["H", "1a", 0.6145, 0.0741, 0.5787], ["H", "1a", 0.6856, 0.3156, 0.3996], ["H", "1a", 0.721, 0.1956, 0.1761], ["H", "1a", 0.7431, 0.854, 0.9247], ["O", "1a", 0.1501, 0.064, 0.0674], ["O", "1a", 0.6878, 0.8935, 0.8267], ["O", "1a", 0.7947, 0.3581, 0.4574], ["O", "1a", 0.9077, 0.8694, 0.0533], ["N", "1a", 0.2724, 0.9011, 0.3165], ["N", "1a", 0.5123, 0.3433, 0.2466]], "relaxed_in": "r²SCAN+rVV10", "starting_structure": "a measured one from the Crystallography Open Database"}, "ground_state": {"method": "r²SCAN+rVV10", "program": "our DFT code", "energy_above_hull_meV_per_atom": 199, "magnetic_order": "none"}, "notes_on_the_results": {"notes": ["What a shell has below the lowest energy that is counted, as in the 2s bands of N, O and F, is left out, so its count can be short. That limit may run through a band here, so the marks and centres of H 1s and N 2p may depend on it.", "The remaining notes are on the crystal's structure and ground state.", "In our tests on crystals of molecules, so narrow a gap in r²SCAN+rVV10 was typically 25 to 40% narrower than HSE06's, which may itself be too narrow."]}, "run_times": {"this_property": ["Our DFT code, r²SCAN+rVV10 single point with density of states (41 atoms, 63 k-points, 540-point k-mesh for the density of states): 2.3 min on 16 vCPUs (AMD EPYC)."]}}